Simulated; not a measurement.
{"formula": "Sr5InSe6", "space_group": "C2/m", "property": "band gap", "method": {"name": "HSE06, without phonons or spin–orbit coupling", "program": "dft", "known_error": "We have no test on such magnets, and in our tests on 44 magnetic insulators of 3d metals HSE06 missed the measured gap by 0.7 eV on average."}, "notes": ["Whether the gap is direct is judged in the zone of the magnetic cell, which is twice as large as the crystal's primitive cell and folds its bands.", "HSE06 with spin–orbit coupling isn't set up here for magnets.", "Spin–orbit coupling, which is left out, may change this gap.", "The remaining notes are on the crystal's structure and ground state.", "r²SCAN+rVV10 can choose the wrong magnetic order, or give one to a crystal that really has none."], "values": {"band_gap_eV": 0.63, "gap_type": "indirect", "least_direct_gap_eV": 0.69, "band_gap_with_spin_orbit_eV": null, "sizes_of_the_largest_moments_within_atomic_spheres_μB": {"In": 0.3}}, "structure": {"cell": {"a": 7.589, "b": 13.143, "c": 7.588, "beta": 109.47}, "sites": [["Sr", "2a", 0, 0, 0], ["Sr", "4g", 0, 0.334, 0], ["Sr", "4h", 0, 0.1669, 0.5], ["In", "2d", 0, 0.5, 0.5], ["Se", "4i", 0.2544, 0, 0.7458], ["Se", "8j", 0.246, 0.3363, 0.7468]], "relaxed_in": "r²SCAN+rVV10", "starting_structure": "a calculated one from the Alexandria database"}, "ground_state": {"method": "r²SCAN+rVV10", "program": "dft", "energy_above_hull_meV_per_atom": 77, "band_gap_eV": 0.3, "magnetic_order": "antiferromagnetic"}, "run_times": {"this_property": ["HSE06 single point with band energies (24 atoms, 12 k-points, bands at 6 k-points, spin-polarised): 2.5 min on 32 vCPUs (Intel Xeon)."]}}